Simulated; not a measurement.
{"formula": "BaTc2O8", "space_group": "C2/m", "property": "relaxed structure and formation energy", "method": {"name": "r²SCAN", "program": "dft", "known_error": "On oxides and halides in our tests, it missed measured formation enthalpies by 0.07 eV per atom and volumes by 1% on average. Its competing phases and elements may have used any of our builds. Put on one zero, their energies agreed within 0.13 meV per atom in nine of ten, but about one magnetic run in fifty ended in another state."}, "notes": ["The hull is built from a list of measured and predicted phases of these elements, in the same method. Most of those were relaxed by a learned potential and then loosely by DFT, which in a few left the potential's cell as it was.", "In our tests the cohesive energies of 22 transition metals missed by 0.4 eV per atom on average, and a compound carries its elements' errors in proportion.", "The density takes Tc's mass number as 98.", "A label such as O1 counts that element's sites, in the structure's order.", "The formation energy is relative to bcc Ba, hcp Tc and O₂ molecules.", "Our list of phases has no other structure of this formula, so none was compared.", "Technetium has no stable isotope, so this crystal is radioactive.", "The gap in r²SCAN is typically 20 to 30% too narrow, by our tests."], "structure": {"cell": {"a": 7.412, "b": 7.699, "c": 7.329, "beta": 120.27}, "sites": [["Ba", "2a", 0, 0, 0], ["Tc", "4i", 0.383, 0, 0.6937], ["O", "4i", 0.1833, 0, 0.7443], ["O", "4i", 0.2814, 0, 0.4248], ["O", "8j", 0.0351, 0.3198, 0.81]], "relaxed_in": "r²SCAN", "before_relaxation": {"source": "a calculated one from the Alexandria database", "space_group": "C2/m", "cell": {"a": 7.825, "b": 7.82, "c": 7.34, "beta": 119.41}, "sites": [["Ba", "2a", 0, 0, 0], ["Tc", "4i", 0.3726, 0, 0.6913], ["O", "4i", 0.182, 0, 0.7471], ["O", "4i", 0.2785, 0, 0.4209], ["O", "8j", 0.0165, 0.3188, 0.8043]]}}, "values": {"formation_energy_eV_per_atom": -1.975, "energy_above_hull_meV_per_atom": 0, "cohesive_energy_eV_per_atom": 5.36, "band_gap_eV": 3.55, "gap_is_direct": false, "least_direct_gap_eV": 3.69, "density_g_per_cm3": 4.24, "volume_Å3_per_atom": 16.42, "magnetic_order": "none", "dimensions_of_bonding": 3, "is_polar": false, "nearest_neighbours_Å": {"Tc–O": 1.7, "Ba–O": 2.74}, "neighbours": {"Ba": "12 O (8 at 2.74 to 2.90 and 4 at 3.30 Å) [distorted BaO₁₂ icosahedron]", "Tc": "4 O (1 at 1.70 and 3 at 1.72 Å) [TcO₄ tetrahedron]", "O1": "1 Tc at 1.70 Å and 1 Ba at 2.81 Å", "O2": "1 Tc at 1.72 Å and 1 Ba at 2.74 Å", "O3": "1 Tc at 1.72 Å and 2 Ba at 2.90 and 3.30 Å"}, "shortest_distances_of_other_pairs_Å": {"Tc–Tc": 3.91, "Ba–Tc": 3.95}, "lowest_mixture_of_other_formulas": [{"formula": "BaTcO4", "space_group": "I4_1/a", "share_of_atoms": 0.545, "formation_energy_eV_per_atom": -2.254, "structure_is_from": "OQMD"}, {"formula": "Tc2O7", "space_group": "Pbca", "share_of_atoms": 0.409, "formation_energy_eV_per_atom": -1.381, "structure_is_from": "the Materials Project"}, {"formula": "O2", "space_group": "C2/m", "share_of_atoms": 0.045, "formation_energy_eV_per_atom": -0.028, "structure_is_from": "the Materials Project"}], "energy_above_that_mixture_meV_per_atom": -179}, "notes_on_the_results": {"notes": ["DFT reaches this structure both by itself and after a learned potential has taken the relaxation's first steps. No distortion of lower symmetry was looked for, except any that an order of spins or orbitals brings, so the crystal may be unstable against one.", "Through its 12 O, Ba shares edges with 4 Ba and 2 Tc, and corners with 8 Tc. Through its 4 O, Tc shares an edge with 1 Ba, and corners with 4 Ba.", "The relaxed crystal is itself among the listed phases, one from Alexandria.", "No moments survive from a start with parallel spins.", "The band gap is indirect, from the zone-boundary point k = (0.5, 0.5, −0.5) to the zone-boundary point k = (0.5, 0.5, 0). The least direct gap lies at a point near k = (0.51, 0.58, −0.18). Here k is in the reciprocal axes of the conventional cell."]}, "run_times": {"relaxation_and_ground_state": ["The learned potential PET-MAD, first guess at the structure, which DFT may not use (11 atoms): 10 s on 4 vCPUs (AMD EPYC).", "r²SCAN single point, 3 runs (11 atoms): from 14 s (54 k-points, spin-polarised) to 14 s (200 k-points) on 4 vCPUs (Intel Xeon), summing to 42 s.", "r²SCAN relaxation, 3 runs (11 atoms): from 7 s (32 k-points, 2 steps) to 15 s (54 k-points, 6 steps) on 4 vCPUs (Intel Xeon), summing to 36 s.", "r²SCAN single point with band energies, 3 runs (11 atoms, 54 k-points): from 14 s (bands at 30 k-points) to 28 s (bands at 91 k-points) on 4 vCPUs (Intel Xeon), summing to 59 s.", "Together these used 9.8 vCPU-minutes."]}}